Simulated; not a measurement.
{"formula": "IrPdGe2", "space_group": "Pmn2_1", "property": "Mössbauer parameters", "of": {"nucleus": "193Ir"}, "method": {"name": "r²SCAN", "program": "dft", "known_error": "These runs use's own PAW data, which differ from the ground state's."}, "notes": ["Spin–orbit coupling is left out, which can move the gradients at and beside Ir. In our tests it moved some heavy elements' by next to nothing, and Bi's in Bi₂Se₃ by over half."], "structure": {"cell": {"a": 3.639, "b": 5.568, "c": 6.231}, "sites": [["Ir", "2a", 0, 0.2489, 0], ["Pd", "2a", 0, 0.7468, 0.1008], ["Ge", "2a", 0, 0.0538, 0.3796], ["Ge", "2a", 0, 0.5644, 0.7157]], "relaxed_in": "r²SCAN", "starting_structure": "a calculated one from the Open Quantum Materials Database"}, "values": {"sites": {"Ir": {"isomer_shift_mm_per_s": -0.58, "quadrupole_splitting_mm_per_s": 1.63, "Vzz_1e21_V_per_m2": 9.77, "asymmetry": 0.72, "Vzz_axis": "along a"}}}, "ground_state": {"method": "r²SCAN", "program": "dft", "energy_above_hull_meV_per_atom": 0, "magnetic_order": "none"}, "notes_on_the_results": {"notes": ["The parameters are for atoms at rest. Velocities are for the γ ray of 73 keV. The splitting has the sign of eQVzz, for the ground level's tabulated quadrupole moment Q of +751 mb (Stone, IAEA, INDC(NDS)-0833, 2021).", "By Löwdin's projections in the DFT code, Ir's d orbitals hold 8.10 electrons, and dxy + dx²−y² − (dxz + dyz)/2 − dz² is −0.11, with z along the axis of Vzz. These counts move charge from anions to cations, so they compare only between sites with like neighbours, and to about 0.03 electron. A positive imbalance makes Vzz more positive, but uneven p orbitals, which aren't counted, often outweigh it.", "The isomer shift is against Ir metal, from the density at the nucleus by a straight line that is fitted to the measured shifts of 7 sites. So few sites make the known error itself unsure, and five of them are complex ions, which we calculated in salts of our own choice."]}, "run_times": {"this_property": ["r²SCAN single point with electric field gradients (8 atoms, 3,168 k-points): 4.4 min on 4 vCPUs (Intel Xeon).", "r²SCAN single point with electric field gradients on a coarser k-mesh as a check (8 atoms, 1,456 k-points): 2.3 min on 4 vCPUs (Intel Xeon).", "r²SCAN single point (8 atoms, 672 k-points): 43 s on 4 vCPUs (AMD EPYC).", "Together these used 30 vCPU-minutes."]}}